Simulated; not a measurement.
{"formula": "LiCoO2", "space_group": "R-3m", "property": "relaxed structure and ground state", "method": {"name": "optB86b-vdW", "program": "VASP 6.6.1", "in_general": "The crystal is relaxed with density functional theory in VASP, a plane-wave PAW code, using optB86b-vdW, a nonlocal van der Waals functional, with spin. DFT starts from a learned potential's guess (PET-MAD or PET-OMat) where that lies near the starting structure, and from the starting structure too where the guess goes far. A few collinear magnetic orders are tried wherever a moment survives, and the relaxation keeps the starting symmetry unless such an order lowers it. All this is at 0 K, for perfectly ordered crystals, without zero-point energy, spin–orbit coupling or a Hubbard U. VASP gives the energies, forces and stresses, and our own optimiser moves the atoms and the cell, with the stress corrected for the finite cutoff."}, "values": {"volume_Å3_per_atom": 8.02, "density_g_per_cm3": 5.06, "formation_energy_eV_per_atom": -1.662, "band_gap_eV": 1.1, "least_direct_gap_eV": 1.14, "magnetic_order": "none"}, "structure": {"cell": {"a": 2.833, "c": 13.857}, "sites": [["Li", "3a", 0, 0, 0], ["Co", "3b", 0, 0, 0.5], ["O", "6c", 0, 0, 0.2397]], "relaxed_in": "optB86b-vdW", "starting_structure": "a measured one from the Crystallography Open Database", "before_relaxation": {"space_group": "R-3m", "cell": {"a": 2.815, "c": 14.052}, "sites": [["Li", "3a", 0, 0, 0], ["Co", "3b", 0, 0, 0.5], ["O", "6c", 0, 0, 0.2397]]}}, "measured": ["Measured at 298 K: a = 2.815 Å and c = 14.052 Å (Lin et al., Crystal Growth & Design, 2012; COD 4505482). The relaxed volume is 0.1% smaller. In the measured cell, the relaxed fractional coordinates put every atom within 0.01 Å of its measured place."], "notes_on_the_results": {"notes": ["Relaxed LiCoO₂: space group R-3m, 4 atoms in the primitive cell, 8.02 Å³ per atom, 5.06 g/cm³", "Neighbours: Li has 6 O at 2.09 Å [LiO₆ octahedron, angles 85 to 95°]. Co has 6 O at 1.92 Å [CoO₆ octahedron, angles 85 to 95°]. O has 3 Co at 1.92 Å and 3 Li at 2.09 Å. The shortest Li–Co distance is 2.83 Å, Li–Li 2.83 Å and Co–Co 2.83 Å.", "Formation energy: −1.662 eV per atom, from bcc Li (space group Im-3m), ferromagnetic hcp Co (space group P6_3/mmc) and O₂ molecules.", "Magnetism: no moments. No lower state came from starting with parallel or opposed spins.", "Band gap (optB86b-vdW): 1.10 eV, indirect, from a point near k = (0.19, 0.01, 1.22) to a point near k = (0.27, 0, 1.12). At their nearest, the two edges' k-points lie 0.19 Å⁻¹ apart. The least direct gap is 1.14 eV, at a point near k = (0.25, 0, 1.1). Here k is in the reciprocal axes of the conventional cell."]}, "run_times": {"this_calculation": ["VASP, optB86b-vdW single point, 7 runs: from 9 s (4 atoms, 196 k-points, light settings) to 7.2 min (4 atoms, 392 k-points, spin-polarised, light settings) on 16 vCPUs, summing to 13 min.", "The learned potential PET-OMat, finite-difference Hessian to precondition DFT's relaxation, 2 runs (4 atoms): 8 to 11 s each on 4 vCPUs (AMD EPYC).", "VASP, optB86b-vdW relaxation, 2 runs (4 atoms, 3 steps): 36 s (196 k-points) and 73 s (784 k-points) on 16 vCPUs.", "VASP, optB86b-vdW single point with band energies (4 atoms, 256 k-points, bands at 207 k-points): 35 s on 16 vCPUs (AMD EPYC).", "Together these used 4.1 vCPU-hours."]}}